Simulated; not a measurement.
{"formula": "PtSe", "space_group": "P4_2/m", "property": "effective masses", "method": {"name": "r²SCAN without spin–orbit coupling or phonons, as the bare bands' conductivity masses, averaged over each edge's carriers at 300 K", "program": "The DFT code and BoltzTraP2 26.3.1"}, "notes": ["A carrier's mass is the harmonic mean over directions.", "The distance to the next band is the least at one k-point, among the states within 0.1 eV of the edge.", "Spin–orbit coupling splits a degenerate valence top, and can make the holes' density-of-states mass lighter."], "caution": "Some of these results are doubtful; see the notes after them.", "structure": {"cell": {"a": 6.761, "c": 6.948}, "sites": [["Pt", "2c", 0, 0.5, 0], ["Pt", "2e", 0, 0, 0.25], ["Pt", "4j", 0.4707, 0.2573, 0], ["Se", "8k", 0.194, 0.3072, 0.2274]], "relaxed_in": "r²SCAN", "starting_structure": "a calculated one from the Open Quantum Materials Database"}, "values": {"electron_mass_mₑ": 0.48, "electron_masses_by_direction_mₑ": {"in the ab plane": 0.41, "along c": 0.76}, "electron_density_of_states_mass_mₑ": 0.51, "effective_density_of_conduction_states_at_300_K_per_cm3": 9.1e+18, "conduction_bottom_at": "Γ", "distance_to_the_next_conduction_band_eV": 1.72, "hole_mass_mₑ": 0.92, "hole_masses_by_direction_mₑ": {"in the ab plane": 0.71, "along c": 2.5}, "hole_density_of_states_mass_mₑ": 1.8, "effective_density_of_valence_states_at_300_K_per_cm3": 5.9e+19, "valence_top_at": "Z", "distance_to_the_next_valence_band_eV": 0.0}, "ground_state": {"method": "r²SCAN", "program": "dft", "energy_above_hull_meV_per_atom": 17, "magnetic_order": "none"}, "notes_on_the_results": {"notes": ["Two bands meet at the valence top.", "The gap of these bands, 0.31 eV, is well under HSE06's with spin–orbit coupling, 0.97, so their edges may be other states than the real ones, or have other shapes.", "The remaining notes are on the crystal's structure and ground state.", "The ground state's band edges weren't searched for again with spin–orbit coupling, so its gap with that may be too wide.", "In r²SCAN, a gap as narrow as this crystal's is often half the real one, or less."], "on_the_method": {"known_error": "These bands' gap is far from HSE06's, which our tests don't cover, and a light band's mass can then be off by a factor of two or more."}}, "run_times": {"this_property": ["r²SCAN single point with band energies, 6 runs (16 atoms, 96 k-points): from 13 s (bands at 33 k-points) to 36 s (bands at 210 k-points) on 16 vCPUs (AMD EPYC), summing to 2.7 min.", "BoltzTraP2, band interpolation and Boltzmann transport (16 atoms, 5 bands, 738 irreducible k-points): 17 s on 4 vCPUs (Intel Xeon).", "Together these used 45 vCPU-minutes."]}}